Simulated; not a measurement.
{"formula": "NaCrSnSe4", "space_group": "Pm", "property": "magnetic ground state among collinear orders", "method": {"name": "r²SCAN+rVV10", "program": "dft", "known_error": "On insulators without a U in our tests, it told rightly whether a magnet has a net moment or is an antiferromagnet in 124 of 135, missed measured ordered moments by 0.4 μB on average, and gave an order to 9 of 22 that really have none. Its competing phases and elements may have used any of our builds. Put on one zero, their energies agreed within 0.13 meV per atom in nine of ten, but about one magnetic run in fifty ended in another state."}, "notes": ["The moments are spins alone, and a site's is that within a sphere whose radius is about 0.4 of its atom's shortest bond.", "A label such as Se1 counts that element's sites, in the structure's order.", "The values with spin–orbit coupling rest on a further run, with no atom moved and the spins started along c. All the others leave it out.", "Without a U, the gap in r²SCAN+rVV10 of a compound with moments on an open d shell can be several times too narrow."], "caution": "Some of these results are doubtful; see the notes after them.", "structure": {"cell": {"a": 6.49, "b": 3.783, "c": 7.525, "beta": 109.3}, "sites": [["Na", "1a", 0, 0, 0], ["Cr", "1a", 0.1416, 0, 0.5118], ["Sn", "1b", 0.6443, 0.5, 0.5034], ["Se", "1a", 0.5442, 0, 0.7172], ["Se", "1a", 0.7451, 0, 0.2921], ["Se", "1b", 0.0679, 0.5, 0.7137], ["Se", "1b", 0.2156, 0.5, 0.3094]], "relaxed_in": "r²SCAN+rVV10", "starting_structure": "a calculated one, made by putting other elements into a structure from the Materials Project or the Crystallography Open Database and relaxing it with the learned potential PET-OMat"}, "values": {"magnetic_order": "antiferromagnetic", "kind_of_order_is_decided_in_this_method": true, "net_moment_μB_per_formula_unit": 0.0, "site_moments_μB": {"Cr": [2.91, -2.91], "Se1": [0.04, -0.04], "Se2": [0.05, -0.05], "Se3": [0.08, -0.08], "Se4": [0.08, -0.08]}, "with_spin_orbit": {"sizes_of_spin_moments_μB": {"Cr": 2.91}}, "without_it_on_the_same_k_points": {"sizes_of_spin_moments_μB": {"Cr": 2.91}}, "list_of_orders": [{"order": "the ground state's order (spins opposed in none of the Cr–Cr pairs at 3.78 Å, all at 6.50 Å and none at 7.52 Å)", "energy_meV_per_magnetic_atom": -20}, {"order": "spins opposed in none of the Cr–Cr pairs at 3.78 Å, all at 6.50 Å and all at 7.52 Å", "energy_meV_per_magnetic_atom": -20}, {"order": "parallel spins", "energy_meV_per_magnetic_atom": 0}, {"order": "spins opposed in none of the Cr–Cr pairs at 3.78 Å, none at 6.50 Å and all at 7.52 Å", "energy_meV_per_magnetic_atom": 0.4}, {"order": "spins opposed in all of the Cr–Cr pairs at 3.78 Å, all at 6.50 Å and all at 7.52 Å", "energy_meV_per_magnetic_atom": 11.5}]}, "ground_state": {"method": "r²SCAN+rVV10", "program": "dft", "energy_above_hull_meV_per_atom": 8}, "notes_on_the_results": {"notes": ["By their coarse meshes of k-points, the list's energies can be several meV off.", "Spins are parallel out to 3.78 Å, and opposed in all of the Cr–Cr pairs at 6.49 Å and in 2/3 at 7.52 Å. The spins form alternating (100) layers, 6.1 Å apart.", "This is the lowest state found from nine collinear starts. The list's distances and energies, per Cr, are from rougher runs with fewer k-points, on the structure relaxed from parallel spins. With the two compared states relaxed and with the full k-points, this state lies 20 meV per Cr below parallel spins. The list leaves out further states, from +12.3 up. In the list, the state at 0 is a metal."]}}